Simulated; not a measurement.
{"formula": "ScHfRuAl", "space_group": "P4mm", "property": "plasma frequency and Fermi velocity", "method": {"name": "r²SCAN", "program": "The DFT code and BoltzTraP2 26.3.1", "known_error": "In our tests on 28 metals, its plasma frequencies missed the measured ones by 13% in the median and were mostly too high, most of all in the magnets Fe and FeSn, at 1.7 and 2.6 times the measured."}, "notes": ["BoltzTraP2 interpolated the bands from 660 irreducible k-points. The sums over the Fermi surface are at 300 K, without spin–orbit coupling. The plasma frequency is Drude's, unscreened. All electrons are taken to have one mean free path λ, which isn't calculated. Correlations that make electrons heavier are left out."], "values": {"plasma_frequency_eV": 2.29, "rms_fermi_velocity_1e5_m_per_s": 3.22, "resistivity_times_mean_free_path_1e-16_ohm_m2": 36.0, "lowest_plasma_frequency_eV": 1.95, "highest_plasma_frequency_eV": 2.85, "resistivity_times_mean_free_path_along_best_axis_1e-16_ohm_m2": 23.2, "resistivity_times_mean_free_path_along_worst_axis_1e-16_ohm_m2": 49.6}, "structure": {"cell": {"a": 3.267, "c": 6.652}, "sites": [["Sc", "1a", 0, 0, 0], ["Hf", "1a", 0, 0, 0.4688], ["Ru", "1b", 0.5, 0.5, 0.2397], ["Al", "1b", 0.5, 0.5, 0.7318]], "relaxed_in": "r²SCAN", "starting_structure": "a calculated one from the Alexandria database"}, "ground_state": {"method": "r²SCAN", "program": "dft", "energy_above_hull_meV_per_atom": 52, "magnetic_order": "none"}, "notes_on_the_results": {"notes": ["The plasma frequency is 1.95 eV in the ab plane and 2.85 along c, with a root mean square of 2.29. On their own k-mesh, these sums have 0.34 states per eV and atom at the Fermi level.", "The resistivity times λ is 49.6 × 10⁻¹⁶ Ω m² in the ab plane and 23.2 along c, with a harmonic mean of 36.0."]}, "run_times": {"this_property": ["r²SCAN single point with band energies, 5 runs (4 atoms, 576 k-points): from 15 s (bands at 108 k-points) to 27 s (bands at 256 k-points) on 4 vCPUs, summing to 1.8 min.", "BoltzTraP2, band interpolation and Boltzmann transport, 3 runs (4 atoms, 5 bands): from 6 s (108 irreducible k-points) to 9 s (660 irreducible k-points) on 4 vCPUs (AMD EPYC), summing to 23 s.", "Together these used 8.8 vCPU-minutes."]}}